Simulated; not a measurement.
{"series": "Capture at the (-1/-2) level of La_Hf in Hf₀.₅Zr₀.₅O₂ in hafnia's polar orthorhombic form, with Hf and Zr in alternate (001) planes, alone and with a neighbouring defect", "what_changes": "the neighbour", "about": "These values are gathered from the members' own records, and the series may have further members that aren't given here. A pair of members is compared in the methods that have both. The methods disagree on it if two put it in opposite orders, each by more than any stated margin, and it's otherwise too close to tell if one is within that margin. Signs are counted likewise. A percentage is null where the mean size is within the margin. Agreement between methods doesn't show that they're right.", "quantities": [{"quantity": "the level above the valence band, in eV", "methods_and_checks": ["DFT, in supercells of 120 to 224 sites, with the screened hybrid HSE06, r²SCAN with 1/ε∞ of exact exchange (DD-r²SCAN), the middle-range hybrid HISS and plain r²SCAN. Each has its own band edges and its own curves, along the line between the two charges' minima. A small v is a vacancy. HSE06's levels passed their lab check, missing 55 measured ones, mostly in Si, Ge and GaN, by 0.13 eV on average (10% of the gap), while HISS's and r²SCAN's failed it. HSE06's differences within a host missed by 0.14 eV, nearly their own mean size, its only three in oxides were about 0.4 eV too shallow, and no gate oxide or silicon nitride was checked."], "members": [{"member": "La_Hf–v_O", "note": "It lies on site 2 of O's 4 kinds (2 Hf and 1 Zr at a mean 2.11 Å in the crystal).", "HSE06": 5.19, "DD-r²SCAN": 5.58, "HISS": 5.94, "r²SCAN": 4.32}, {"member": "La_Hf–N_O", "note": "It lies on site 4 of O's 4 kinds (2 Hf and 2 Zr at a mean 2.19 Å in the crystal). -1 is never the stable charge. Its own record has further notes.", "HSE06": 2.19, "DD-r²SCAN": 2.66, "HISS": 2.9}, {"member": "F_O–La_Hf", "note": "It lies on site 1 of O's 4 kinds (1 Hf and 2 Zr at a mean 2.11 Å in the crystal). Its own record has further notes.", "HSE06": 5.28, "DD-r²SCAN": 5.74, "HISS": 6.1, "r²SCAN": 4.44}, {"member": "La_Hf–Mg_Hf", "note": "-2 is never the stable charge. Its own record has further notes.", "HSE06": 2.03, "DD-r²SCAN": 2.19, "HISS": 2.58, "r²SCAN": 1.01}, {"member": "Al_Hf–La_Hf", "note": "-1 is never the stable charge. Its own record has further notes.", "HSE06": 1.28, "DD-r²SCAN": 1.64, "HISS": 1.73, "r²SCAN": 0.63}, {"member": "Al_Zr–La_Hf", "note": "-1 is never the stable charge. Its own record has further notes.", "HSE06": 1.2, "DD-r²SCAN": 1.6, "HISS": 1.74, "r²SCAN": 0.49}, {"member": "La_Hf–Si_Hf", "note": "-2 is never the stable charge. Its own record has further notes. It's outside the gap in r²SCAN.", "HSE06": 5.44, "DD-r²SCAN": 5.83, "HISS": 6.18, "r²SCAN": 4.57}, {"member": "La_Hf–Sc_Hf", "note": "-1 is never the stable charge. Its own record has further notes.", "HSE06": 1.09, "DD-r²SCAN": 1.45, "HISS": 1.54, "r²SCAN": 0.46}, {"member": "La_Hf–Ti_Hf", "note": "Its own record has further notes.", "HSE06": 4.02, "DD-r²SCAN": 4.3, "HISS": 4.23, "r²SCAN": 3.57}, {"member": "Ga_Hf–La_Hf", "note": "-1 is never the stable charge.", "HSE06": 1.27, "DD-r²SCAN": 1.64, "HISS": 1.73, "r²SCAN": 0.62}, {"member": "La_Hf–Y_Hf", "note": "-1 is never the stable charge. Its own record has further notes.", "DD-r²SCAN": 1.34, "HISS": 1.42, "r²SCAN": 0.37}, {"member": "La_Hf–Y_Zr", "note": "-1 is never the stable charge. Its own record has further notes.", "HSE06": 0.88, "DD-r²SCAN": 1.24, "HISS": 1.27, "r²SCAN": 0.29}, {"member": "La_Hf–La_Hf", "note": "-1 is never the stable charge. Its own record has further notes.", "DD-r²SCAN": 1.27, "HISS": 1.33, "r²SCAN": 0.32}, {"member": "La_Hf–La_Zr", "note": "-1 is never the stable charge. Its own record has further notes.", "DD-r²SCAN": 1.27, "HISS": 1.32, "r²SCAN": 0.31}, {"member": "La_Hf–Ta_Hf", "note": "Its own record has further notes.", "HSE06": 5.14, "DD-r²SCAN": 5.62, "HISS": 6.03, "r²SCAN": 4.25}, {"member": "La_Hf–W_Hf", "note": "Its own record has further notes.", "HSE06": 4.75, "DD-r²SCAN": 5.08, "HISS": 5.38, "r²SCAN": 4.03}]}, {"quantity": "the mean of the two charges' relaxation energies, in eV", "methods_and_checks": ["DFT, in supercells of 120 to 224 sites, with the screened hybrid HSE06, r²SCAN with 1/ε∞ of exact exchange (DD-r²SCAN), the middle-range hybrid HISS and plain r²SCAN. Each has its own band edges and its own curves, along the line between the two charges' minima. A small v is a vacancy. These missed their lab check: 20 in HSE06, mostly in GaN, were too large by 0.17 eV on average (53% of their mean), as an offset and not a factor, though changes within a host were good to 28%."], "members": [{"member": "La_Hf–v_O", "note": "It lies on site 2 of O's 4 kinds (2 Hf and 1 Zr at a mean 2.11 Å in the crystal). r²SCAN's rests on an extended curve.", "HSE06": 0.73, "HISS": 0.81, "r²SCAN": 0.65}, {"member": "La_Hf–N_O", "note": "It lies on site 4 of O's 4 kinds (2 Hf and 2 Zr at a mean 2.19 Å in the crystal). -1 is never the stable charge. Its own record has further notes.", "HSE06": 1.06, "DD-r²SCAN": 1.11, "HISS": 1.17, "r²SCAN": 0.95}, {"member": "F_O–La_Hf", "note": "It lies on site 1 of O's 4 kinds (1 Hf and 2 Zr at a mean 2.11 Å in the crystal). Its own record has further notes. r²SCAN's rests on an extended curve.", "DD-r²SCAN": 0.97, "HISS": 1.08, "r²SCAN": 0.92}, {"member": "La_Hf–Mg_Hf", "note": "-2 is never the stable charge. Its own record has further notes. HSE06's, HISS's and r²SCAN's rest on an extended curve.", "HSE06": 3.31, "DD-r²SCAN": 3.4, "HISS": 4.1, "r²SCAN": 2.63}, {"member": "Al_Hf–La_Hf", "note": "-1 is never the stable charge. Its own record has further notes. r²SCAN's rests on an extended curve.", "HSE06": 1.44, "HISS": 1.66, "r²SCAN": 1.12}, {"member": "Al_Zr–La_Hf", "note": "-1 is never the stable charge. Its own record has further notes. HSE06's, DD-r²SCAN's and r²SCAN's rest on an extended curve.", "HSE06": 1.41, "DD-r²SCAN": 1.51, "HISS": 1.63, "r²SCAN": 1.14}, {"member": "La_Hf–Si_Hf", "note": "-2 is never the stable charge. Its own record has further notes. HSE06's, DD-r²SCAN's, HISS's and r²SCAN's rest on an extended curve.", "DD-r²SCAN": 0.96, "HISS": 0.99}, {"member": "La_Hf–Sc_Hf", "note": "-1 is never the stable charge. Its own record has further notes. HSE06's and r²SCAN's rest on an extended curve.", "HSE06": 1.41, "DD-r²SCAN": 1.44, "r²SCAN": 1.12}, {"member": "La_Hf–Ti_Hf", "note": "Its own record has further notes.", "HSE06": 1.09, "DD-r²SCAN": 1.12}, {"member": "Ga_Hf–La_Hf", "note": "-1 is never the stable charge. r²SCAN's rests on an extended curve.", "HSE06": 1.43, "HISS": 1.64, "r²SCAN": 1.13}, {"member": "La_Hf–Y_Hf", "note": "-1 is never the stable charge. Its own record has further notes. HSE06's, DD-r²SCAN's and r²SCAN's rest on an extended curve.", "HSE06": 1.34, "DD-r²SCAN": 1.4, "HISS": 1.51, "r²SCAN": 0.99}, {"member": "La_Hf–Y_Zr", "note": "-1 is never the stable charge. Its own record has further notes. HSE06's, DD-r²SCAN's and r²SCAN's rest on an extended curve.", "HSE06": 1.25, "DD-r²SCAN": 1.3}, {"member": "La_Hf–La_Hf", "note": "-1 is never the stable charge. Its own record has further notes. r²SCAN's rests on an extended curve.", "HSE06": 1.24, "DD-r²SCAN": 1.32, "r²SCAN": 0.83}, {"member": "La_Hf–La_Zr", "note": "-1 is never the stable charge. Its own record has further notes. HSE06's and r²SCAN's rest on an extended curve.", "HSE06": 1.3, "HISS": 1.42}, {"member": "La_Hf–Ta_Hf", "note": "Its own record has further notes. r²SCAN's rests on an extended curve.", "HSE06": 1.24, "DD-r²SCAN": 1.32, "HISS": 1.41, "r²SCAN": 1.07}, {"member": "La_Hf–W_Hf", "note": "Its own record has further notes. HSE06's and r²SCAN's rest on an extended curve.", "HSE06": 1.33, "HISS": 1.44, "r²SCAN": 1.2}]}, {"quantity": "the classical barrier to capturing an electron, in eV, where the level is in the gap and the curves give one under 2.5", "methods_and_checks": ["DFT, in supercells of 120 to 224 sites, with the screened hybrid HSE06, r²SCAN with 1/ε∞ of exact exchange (DD-r²SCAN), the middle-range hybrid HISS and plain r²SCAN. Each has its own band edges and its own curves, along the line between the two charges' minima. A small v is a vacancy. These missed their lab check: half of 16 in HSE06 were 0.12 to 2.3 eV where the measured activation energy is under 0.09, so a high one doesn't show that the real capture is slow."], "members": [{"member": "La_Hf–v_O", "note": "It lies on site 2 of O's 4 kinds (2 Hf and 1 Zr at a mean 2.11 Å in the crystal).", "HSE06": 0.03, "DD-r²SCAN": 0.0, "HISS": 0.02}, {"member": "La_Hf–N_O", "note": "It lies on site 4 of O's 4 kinds (2 Hf and 2 Zr at a mean 2.19 Å in the crystal). -1 is never the stable charge. Its own record has further notes."}, {"member": "F_O–La_Hf", "note": "It lies on site 1 of O's 4 kinds (1 Hf and 2 Zr at a mean 2.11 Å in the crystal). Its own record has further notes. r²SCAN's rests on an extended curve.", "DD-r²SCAN": 0.03}, {"member": "La_Hf–Mg_Hf", "note": "-2 is never the stable charge. Its own record has further notes. HSE06's, DD-r²SCAN's, HISS's and r²SCAN's rest on an extended curve.", "HSE06": 0.02, "DD-r²SCAN": 0.0, "HISS": 0.03, "r²SCAN": 0.0}, {"member": "Al_Hf–La_Hf", "note": "-1 is never the stable charge. Its own record has further notes."}, {"member": "Al_Zr–La_Hf", "note": "-1 is never the stable charge. Its own record has further notes. HSE06's is over 2.5."}, {"member": "La_Hf–Si_Hf", "note": "-2 is never the stable charge. Its own record has further notes. HSE06's, DD-r²SCAN's and HISS's rest on an extended curve.", "DD-r²SCAN": 0.04}, {"member": "La_Hf–Sc_Hf", "note": "-1 is never the stable charge. Its own record has further notes."}, {"member": "La_Hf–Ti_Hf", "note": "Its own record has further notes. r²SCAN's rests on an extended curve.", "HSE06": 0.06, "r²SCAN": 0.0}, {"member": "Ga_Hf–La_Hf", "note": "-1 is never the stable charge."}, {"member": "La_Hf–Y_Hf", "note": "-1 is never the stable charge. Its own record has further notes."}, {"member": "La_Hf–Y_Zr", "note": "-1 is never the stable charge. Its own record has further notes."}, {"member": "La_Hf–La_Hf", "note": "-1 is never the stable charge. Its own record has further notes."}, {"member": "La_Hf–La_Zr", "note": "-1 is never the stable charge. Its own record has further notes."}, {"member": "La_Hf–Ta_Hf", "note": "Its own record has further notes."}, {"member": "La_Hf–W_Hf", "note": "Its own record has further notes. HSE06's, DD-r²SCAN's and r²SCAN's rest on an extended curve.", "HSE06": 0.06, "DD-r²SCAN": 0.01, "HISS": 0.03}]}, {"quantity": "the classical barrier to capturing a hole, in eV, where the level is in the gap and the curves give one under 2.5", "methods_and_checks": ["DFT, in supercells of 120 to 224 sites, with the screened hybrid HSE06, r²SCAN with 1/ε∞ of exact exchange (DD-r²SCAN), the middle-range hybrid HISS and plain r²SCAN. Each has its own band edges and its own curves, along the line between the two charges' minima. A small v is a vacancy. These missed their lab check: half of 16 in HSE06 were 0.12 to 2.3 eV where the measured activation energy is under 0.09, so a high one doesn't show that the real capture is slow."], "members": [{"member": "La_Hf–v_O", "note": "It lies on site 2 of O's 4 kinds (2 Hf and 1 Zr at a mean 2.11 Å in the crystal). HSE06's is over 2.5."}, {"member": "La_Hf–N_O", "note": "It lies on site 4 of O's 4 kinds (2 Hf and 2 Zr at a mean 2.19 Å in the crystal). -1 is never the stable charge. Its own record has further notes. HSE06's and DD-r²SCAN's rest on an extended curve."}, {"member": "F_O–La_Hf", "note": "It lies on site 1 of O's 4 kinds (1 Hf and 2 Zr at a mean 2.11 Å in the crystal). Its own record has further notes. HSE06's is over 2.5."}, {"member": "La_Hf–Mg_Hf", "note": "-2 is never the stable charge. Its own record has further notes.", "DD-r²SCAN": 0.09}, {"member": "Al_Hf–La_Hf", "note": "-1 is never the stable charge. Its own record has further notes. HSE06's, DD-r²SCAN's, HISS's and r²SCAN's rest on an extended curve.", "HSE06": 0.0, "DD-r²SCAN": 0.05, "HISS": 0.02, "r²SCAN": 0.02}, {"member": "Al_Zr–La_Hf", "note": "-1 is never the stable charge. Its own record has further notes. HSE06's, DD-r²SCAN's, HISS's and r²SCAN's rest on an extended curve.", "HSE06": 0.0, "DD-r²SCAN": 0.01, "HISS": 0.0, "r²SCAN": 0.07}, {"member": "La_Hf–Si_Hf", "note": "-2 is never the stable charge. Its own record has further notes. HSE06's is over 2.5."}, {"member": "La_Hf–Sc_Hf", "note": "-1 is never the stable charge. Its own record has further notes. HSE06's, DD-r²SCAN's, HISS's and r²SCAN's rest on an extended curve.", "HSE06": 0.0, "DD-r²SCAN": 0.01, "HISS": 0.0, "r²SCAN": 0.06}, {"member": "La_Hf–Ti_Hf", "note": "Its own record has further notes."}, {"member": "Ga_Hf–La_Hf", "note": "-1 is never the stable charge. HSE06's, DD-r²SCAN's, HISS's and r²SCAN's rest on an extended curve.", "HSE06": 0.0, "DD-r²SCAN": 0.04, "HISS": 0.02, "r²SCAN": 0.02}, {"member": "La_Hf–Y_Hf", "note": "-1 is never the stable charge. Its own record has further notes. HSE06's, DD-r²SCAN's, HISS's and r²SCAN's rest on an extended curve.", "HSE06": 0.0, "DD-r²SCAN": 0.0, "HISS": 0.0, "r²SCAN": 0.06}, {"member": "La_Hf–Y_Zr", "note": "-1 is never the stable charge. Its own record has further notes. HSE06's, DD-r²SCAN's and r²SCAN's rest on an extended curve.", "HSE06": 0.01, "DD-r²SCAN": 0.0, "HISS": 0.0, "r²SCAN": 0.07}, {"member": "La_Hf–La_Hf", "note": "-1 is never the stable charge. Its own record has further notes. HSE06's, DD-r²SCAN's, HISS's and r²SCAN's rest on an extended curve.", "HSE06": 0.01, "DD-r²SCAN": 0.0, "HISS": 0.0, "r²SCAN": 0.02}, {"member": "La_Hf–La_Zr", "note": "-1 is never the stable charge. Its own record has further notes. HSE06's, DD-r²SCAN's and r²SCAN's rest on an extended curve.", "HSE06": 0.01, "DD-r²SCAN": 0.0, "HISS": 0.0, "r²SCAN": 0.08}, {"member": "La_Hf–Ta_Hf", "note": "Its own record has further notes. HSE06's is over 2.5."}, {"member": "La_Hf–W_Hf", "note": "Its own record has further notes. HSE06's is over 2.5."}]}]}